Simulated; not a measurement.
{"formula": "V3O5F", "space_group": "Pmn2_1", "property": "refractive index and optical absorption", "method": {"name": "r²SCAN+U by independent particles, moved to HSE06's gap, without excitons, local fields, phonons or spin–orbit coupling", "program": "dft", "known_error": "We have no test on magnets, and in our tests on 54 other crystals with direct gaps over 1.2 eV, it missed the refractive index measured below the gap by 3% on average."}, "notes": ["HSE06 can hold up moments and open a false gap in a compound that is really a metal, as many with one d electron or a mixed valence are.", "The onsets share the error of HSE06's gap. In our tests on seven magnetic oxides of Ti or V, HSE06's gap was 0.9 to 2.2 eV wider than the measured one.", "Coordinates of k are in the reciprocal axes of the conventional cell.", "The remaining notes are on the crystal's structure and ground state.", "In our tests on oxides, the gap in r²SCAN with a U missed measured ones by 0.5 eV on average, and was about as often too wide as too narrow.", "r²SCAN+U can choose the wrong magnetic order, or give one to a crystal that really has none."], "caution": "Some of these results are doubtful; see the notes after them.", "structure": {"cell": {"a": 2.986, "b": 4.541, "c": 13.613}, "sites": [["V", "2a", 0, 0.2031, 0], ["V", "2a", 0, 0.2118, 0.3139], ["V", "2a", 0, 0.2915, 0.6569], ["O", "2a", 0, 0.5162, 0.2242], ["O", "2a", 0, 0.5741, 0.5506], ["O", "2a", 0, 0.9275, 0.0883], ["O", "2a", 0, 0.9543, 0.4208], ["O", "2a", 0, 0.9727, 0.7559], ["F", "2a", 0, 0.5593, 0.8863]], "relaxed_in": "r²SCAN+U (U = 1 eV on V)", "starting_structure": "a calculated one from the Materials Project"}, "values": {"refractive_index_at_long_wavelengths": 2.9, "electronic_permittivity": 8.41, "refractive_index_at_589_nm": 2.62, "refractive_index_at_589_nm_by_polarisation": {"along a": 3.15, "along b": 3.11, "along c": 1.59}, "birefringence_at_long_wavelengths": 0.314, "birefringence_at_589_nm": 1.559, "abbe_number": null, "onset_of_direct_absorption_at_1_per_μm_eV": 1.51, "onset_above_band_gap_eV": 0.14, "onset_of_direct_absorption_at_10_per_μm_eV": 1.64, "direct_absorption_at_589_nm_per_μm": 30, "efficiency_of_an_ideal_solar_cell_0.5_μm_thick_by_direct_absorption_percent": 27.9}, "ground_state": {"method": "r²SCAN+U", "program": "dft", "energy_above_hull_meV_per_atom": 0, "magnetic_order": "ferromagnetic"}, "notes_on_the_results": {"notes": ["Every transition is moved up by 0.96 eV, which makes the least direct gap 1.51 eV, as in HSE06. The band gap in HSE06 is 1.37 eV, and without phonons nothing is absorbed between the two.", "The transition across r²SCAN+U's least direct gap, at a point near k = (0.26, 0.22, 0), is weak: its Kane energy 2|p|²/m is 0.05 eV, as a mean over polarisations (0.00 along a, 0.07 along b and 0.07 along c). No transition at that point up to 3.0 eV higher has a mean Kane energy of 1 eV.", "The polarisations' onsets lie close together: their spread, from where one reaches 1 per μm to where all do, is 0.06 eV.", "Up to 9 eV, the mean ε₂, smoothed, has peaks of 12 at 1.8 eV and 6.0 at 5.6 eV.", "Light of 589 nm lies above the direct gap, so the index there is the real part of a complex one, which we haven't tested and which can change fast with the wavelength. The mean index doesn't rise from 656 nm to 486, where it is 3.38 and 1.91, so it has no Abbe number.", "Sunlight (AM1.5G) offers 34.1 mA/cm² above the band gap of 1.37 eV, of which a film 500 nm thick on a mirror, with no reflection at its front, absorbs 28.4 by direct transitions. With only the radiative loss of a perfect absorber with that gap, a film's efficiency would be 27.9%. That is as uncertain as the absorption near the edge.", "The shift exceeds the gap that it corrects, so the strength of the absorption near the edge is uncertain. Where that absorption is strong, the index is uncertain too, even at long wavelengths. In a magnet one shift for all transitions is crude, and those within an ion's own shell, which colour many such crystals, are missing."]}, "run_times": {"this_property": ["HSE06 single point with band energies (18 atoms, 50 k-points, bands at 12 k-points, spin-polarised): 2.1 min on 16 vCPUs (AMD EPYC).", "r²SCAN+U single point with independent-particle optics, 2 runs (18 atoms, 192 k-points, spin-polarised): 63 s (1 k-point for the optics, 53 empty bands) and 11 min (75 empty bands) on 16 vCPUs (AMD EPYC).", "Together these used 3.8 vCPU-hours."]}}